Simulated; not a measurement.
{"series": "CCHCHCCO* → CCHCHC* + CO*, on the clean faces of conductors", "what_changes": "the face", "about": "These values are gathered from the members' own records, and the series may have further members that aren't given here. A pair of members is compared in the methods that have both. The methods disagree on it if two put it in opposite orders, each by more than any stated margin, and it's otherwise too close to tell if one is within that margin. Signs are counted likewise. A percentage is null where the mean size is within the margin. Agreement between methods doesn't show that they're right.", "quantities": [{"quantity": "the reaction's energy, in eV", "methods_and_checks": ["Plane-wave PAW DFT. rev-vdW-DF2 made the structures and vibrations, from starts that learned potentials proposed, and r²SCAN+rVV10, optB88-vdW and RPBE are single points on those structures. optB88-vdW is close kin to rev-vdW-DF2, so their agreement shows little, and RPBE has no dispersion, so it binds large fragments too weakly. A star marks what is adsorbed. Each fragment is alone in its cell on a clean face, where a film that grows is crowded and rough. Energies are electronic, with no zero-point energy unless they say so. Against 9 binding energies of H, O and small molecules on Ru, Rh and Ir, derived from measurements, the mean absolute error was 0.33 eV (29% of the mean size) in rev-vdW-DF2, 0.49 (43%) in r²SCAN+rVV10, 0.33 (29%) in optB88-vdW and 0.29 (25%) in RPBE. In rev-vdW-DF2, all of them were too strong. RPBE's error is mostly that of NH₃ and two alkanes, which it binds too weakly or not at all. In rev-vdW-DF2, 7 differences between them of over 0.2 eV (0.61 on average) were 25% off, and 100% had the right sign. So rev-vdW-DF2 missed our pass mark (0.2 eV and 25%, with differences under 50% off and 85% right in sign). Trends between faces are barely tested. No measured case had a halogen, a precursor or a large ligand, or was on Mo or a compound."], "members": [{"member": "Pt(111)", "rev-vdW-DF2": -0.71, "r²SCAN+rVV10": -0.96, "optB88-vdW": -0.56, "RPBE": -0.55}, {"member": "Rh(211)", "rev-vdW-DF2": -1.0, "r²SCAN+rVV10": -1.13, "optB88-vdW": -0.94, "RPBE": -1.03}], "agreement": {"margin": 0.05, "all methods but RPBE": {"on_each_member's_sign": {"agree": 2, "disagree": 0}, "on_each_pair's_order": {"agree": 1, "disagree": 0}}, "all methods": {"on_each_member's_sign": {"agree": 2, "disagree": 0}, "on_each_pair's_order": {"agree": 1, "disagree": 0}}, "r²SCAN+rVV10 against rev-vdW-DF2": {"on_each_member's_sign": {"agree": 2, "disagree": 0}, "on_each_pair's_order": {"agree": 1, "disagree": 0}, "mean_difference": -0.19, "mean_absolute_difference_as_percent_of_the_mean_size": 22.2, "mean_absolute_difference_in_changes_between_members_as_percent_of_their_mean_size": 41.4}, "optB88-vdW against rev-vdW-DF2": {"on_each_member's_sign": {"agree": 2, "disagree": 0}, "on_each_pair's_order": {"agree": 1, "disagree": 0}, "mean_difference": 0.105, "mean_absolute_difference_as_percent_of_the_mean_size": 12.3, "mean_absolute_difference_in_changes_between_members_as_percent_of_their_mean_size": 31.0}, "RPBE against rev-vdW-DF2": {"on_each_member's_sign": {"agree": 2, "disagree": 0}, "on_each_pair's_order": {"agree": 1, "disagree": 0}, "mean_difference": 0.065, "mean_absolute_difference_as_percent_of_the_mean_size": 11.1, "mean_absolute_difference_in_changes_between_members_as_percent_of_their_mean_size": 65.5}}}, {"quantity": "the barrier, as the rise from the reactants to the highest of them, the top and the products, in eV", "methods_and_checks": ["Plane-wave PAW DFT. rev-vdW-DF2 made the structures and vibrations, from starts that learned potentials proposed, and r²SCAN+rVV10, optB88-vdW and RPBE are single points on those structures. optB88-vdW is close kin to rev-vdW-DF2, so their agreement shows little, and RPBE has no dispersion, so it binds large fragments too weakly. A star marks what is adsorbed. Each fragment is alone in its cell on a clean face, where a film that grows is crowded and rough. Energies are electronic, with no zero-point energy unless they say so. Against 15 barriers of small molecules on Ru, Rh, Ir and NiAl, derived from measurements (three are those of functionals that match molecular beams, one of them RPBE), the mean absolute error was 0.41 eV (46% of the mean size) in rev-vdW-DF2, 0.50 (55%) in r²SCAN+rVV10, 0.35 (39%) in optB88-vdW and 0.16 (18%) in RPBE. On average rev-vdW-DF2 put the 7 from the gas 0.56 eV (77%) too low, the 5 splittings on the surface 0.29 eV (31%) too low and the 3 recombinations 0.28 eV (22%) too high. In rev-vdW-DF2, 29 differences between them of over 0.2 eV (0.87 on average) were 58% off, and 86% had the right sign. So rev-vdW-DF2 missed our pass mark (0.2 eV and 25%, with differences under 50% off and 85% right in sign). RPBE met it. Trends between faces are barely tested. No measured case had a halogen, a precursor or a large ligand, or was on Mo or a silicide."], "members": [{"member": "Pt(111)", "rev-vdW-DF2": 0.77, "r²SCAN+rVV10": 0.59, "optB88-vdW": 0.93, "RPBE": 0.92}, {"member": "Rh(211)", "rev-vdW-DF2": 0.51, "r²SCAN+rVV10": 0.47, "optB88-vdW": 0.62, "RPBE": 0.66}], "agreement": {"margin": 0.05, "all methods but RPBE": {"on_each_member's_sign": {"agree": 2, "disagree": 0}, "on_each_pair's_order": {"agree": 1, "disagree": 0}}, "all methods": {"on_each_member's_sign": {"agree": 2, "disagree": 0}, "on_each_pair's_order": {"agree": 1, "disagree": 0}}, "r²SCAN+rVV10 against rev-vdW-DF2": {"on_each_member's_sign": {"agree": 2, "disagree": 0}, "on_each_pair's_order": {"agree": 1, "disagree": 0}, "mean_difference": -0.11, "mean_absolute_difference_as_percent_of_the_mean_size": 17.2, "mean_absolute_difference_in_changes_between_members_as_percent_of_their_mean_size": 53.8}, "optB88-vdW against rev-vdW-DF2": {"on_each_member's_sign": {"agree": 2, "disagree": 0}, "on_each_pair's_order": {"agree": 1, "disagree": 0}, "mean_difference": 0.135, "mean_absolute_difference_as_percent_of_the_mean_size": 21.1, "mean_absolute_difference_in_changes_between_members_as_percent_of_their_mean_size": 19.2}, "RPBE against rev-vdW-DF2": {"on_each_member's_sign": {"agree": 2, "disagree": 0}, "on_each_pair's_order": {"agree": 1, "disagree": 0}, "mean_difference": 0.15, "mean_absolute_difference_as_percent_of_the_mean_size": 23.4, "mean_absolute_difference_in_changes_between_members_as_percent_of_their_mean_size": 0.0}}}]}